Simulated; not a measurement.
{"series": "Al adatoms at steps of Zn", "what_changes": "the step", "about": "These values are gathered from the members' own records, and the series may have further members that aren't given here. A pair of members is compared in the methods that have both. The methods disagree on it if two put it in opposite orders, each by more than any stated margin, and it's otherwise too close to tell if one is within that margin. Signs are counted likewise. A percentage is null where the mean size is within the margin. Agreement between methods doesn't show that they're right.", "quantities": [{"quantity": "barrier for hopping along the step's foot, in eV", "methods_and_checks": ["Plane-wave PAW in the DFT code. Sites and paths were searched on a learned potential that was corrected to each member's first method, and were converged in every semilocal one, while any hybrid's values are single points. The steps lie only four to six rows apart, and wider terraces weren't tried. That, the slab's thinness and its k-mesh can each move a small value by a large part of itself. A barrier for hopping is the highest saddle on the lowest route that was found from the adatom's lowest site to a copy of it, less that site's energy. Against 5 measured barriers along steps, r²SCAN+rVV10's median error is 35% (0.27 eV), and against 10 measured Ehrlich–Schwoebel barriers it is 0.15 eV (120% of their mean size), with 0.68 eV the worst. PBEsol's are 39% and 136%, and RPBE's 30% and 98%. Always guessing the median measured value would err by 18% and 0.05 eV (44%), so both miss our marks. It was noticed afterwards that one measured descent probably counts from a trap at the step's brink. Counted so, r²SCAN+rVV10's median error falls to 0.10 eV (85%), which still misses. Real steps have kinks, at which descent can be easier."], "members": [{"member": "a B step (with a triangular microfacet) of Zn(0001)", "note": "Its own record lists a doubt, and the adatom is only metastable on the surface.", "r²SCAN+rVV10": 0.207, "PBEsol": 0.199, "RPBE": 0.191}, {"member": "an A step (with a square microfacet) of Zn(0001)", "note": "Its own record lists a doubt, and the adatom is only metastable on the surface.", "r²SCAN+rVV10": 0.212, "PBEsol": 0.178, "RPBE": 0.163}], "agreement": {"margin": 0.02, "all methods": {"on_each_member's_sign": {"agree": 2, "disagree": 0}, "on_each_pair's_order": {"agree": 0, "disagree": 0, "too_close_to_tell": 1}}, "PBEsol against r²SCAN+rVV10": {"on_each_member's_sign": {"agree": 2, "disagree": 0}, "on_each_pair's_order": {"agree": 0, "disagree": 0, "too_close_to_tell": 1}, "mean_difference": -0.021, "mean_absolute_difference_as_percent_of_the_mean_size": 10.0, "mean_absolute_difference_in_changes_between_members_as_percent_of_their_mean_size": null}, "RPBE against r²SCAN+rVV10": {"on_each_member's_sign": {"agree": 2, "disagree": 0}, "on_each_pair's_order": {"agree": 0, "disagree": 0, "too_close_to_tell": 1}, "mean_difference": -0.0325, "mean_absolute_difference_as_percent_of_the_mean_size": 15.5, "mean_absolute_difference_in_changes_between_members_as_percent_of_their_mean_size": null}}}, {"quantity": "energy at the step's foot, from the terrace, in eV", "methods_and_checks": ["Plane-wave PAW in the DFT code. Sites and paths were searched on a learned potential that was corrected to each member's first method, and were converged in every semilocal one, while any hybrid's values are single points. The steps lie only four to six rows apart, and wider terraces weren't tried. That, the slab's thinness and its k-mesh can each move a small value by a large part of itself. It is negative where the step's foot binds the adatom more strongly than the terrace does. It wasn't checked against measurements."], "members": [{"member": "a B step (with a triangular microfacet) of Zn(0001)", "note": "Its own record lists a doubt, and the adatom is only metastable on the surface."}, {"member": "an A step (with a square microfacet) of Zn(0001)", "note": "Its own record lists a doubt, and the adatom is only metastable on the surface."}]}, {"quantity": "adsorption energy at the step's foot, in eV", "methods_and_checks": ["Plane-wave PAW in the DFT code. Sites and paths were searched on a learned potential that was corrected to each member's first method, and were converged in every semilocal one, while any hybrid's values are single points. The steps lie only four to six rows apart, and wider terraces weren't tried. That, the slab's thinness and its k-mesh can each move a small value by a large part of itself. An adsorption energy is from the clean slab and the free atom, and is negative where the atom binds. Against 26 measured adsorption energies of metal atoms, nearly all on metals, r²SCAN+rVV10's median error is 26% (0.53 eV; always guessing the measured median gives 15%), and it binds too strongly in 21. That misses our mark of 10%."], "members": [{"member": "a B step (with a triangular microfacet) of Zn(0001)", "note": "Its own record lists a doubt, and the adatom is only metastable on the surface.", "r²SCAN+rVV10": -3.137, "PBEsol": -3.22, "RPBE": -2.49}, {"member": "an A step (with a square microfacet) of Zn(0001)", "note": "Its own record lists a doubt, and the adatom is only metastable on the surface.", "r²SCAN+rVV10": -3.268, "PBEsol": -3.328, "RPBE": -2.65}], "agreement": {"margin": 0.02, "all methods": {"on_each_member's_sign": {"agree": 2, "disagree": 0}, "on_each_pair's_order": {"agree": 1, "disagree": 0}}, "PBEsol against r²SCAN+rVV10": {"on_each_member's_sign": {"agree": 2, "disagree": 0}, "on_each_pair's_order": {"agree": 1, "disagree": 0}, "mean_difference": -0.0715, "mean_absolute_difference_as_percent_of_the_mean_size": 2.2, "mean_absolute_difference_in_changes_between_members_as_percent_of_their_mean_size": 17.6}, "RPBE against r²SCAN+rVV10": {"on_each_member's_sign": {"agree": 2, "disagree": 0}, "on_each_pair's_order": {"agree": 1, "disagree": 0}, "mean_difference": 0.632, "mean_absolute_difference_as_percent_of_the_mean_size": 19.8, "mean_absolute_difference_in_changes_between_members_as_percent_of_their_mean_size": 22.1}}}]}